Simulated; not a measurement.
{"formula": "Ta3Fe7NiPt", "space_group": "P3m1", "property": "relaxed structure and formation energy", "method": {"name": "r²SCAN", "program": "dft", "known_error": "On magnetic metals in our tests, it missed measured formation enthalpies by 0.08 eV per atom and volumes by 2% on average. Its competing phases and elements may have used any of our builds. Put on one zero, their energies agreed within 0.13 meV per atom in nine of ten, but about one magnetic run in fifty ended in another state."}, "notes": ["A learned potential took the relaxation's first steps, and DFT finished it. No distortion of lower symmetry was looked for, except any that an order of spins or orbitals brings, so the crystal may be unstable against one.", "The values with spin–orbit coupling rest on a further run, with no atom moved and the spins started along c. All the others leave it out.", "The hull is built from a list of measured and predicted phases of these elements, in the same method. Most of those were relaxed by a learned potential and then loosely by DFT, which in a few left the potential's cell as it was.", "In our tests the cohesive energies of 22 transition metals missed by 0.4 eV per atom on average, and a compound carries its elements' errors in proportion.", "The states at the Fermi level are averaged over about 0.1 eV.", "A label such as Ta1 counts that element's sites, in the structure's order.", "Our list of phases has no other structure of this formula, so none was compared.", "r²SCAN puts the magnetic metals Cr, Fe and Co too low in energy beside many of their compounds, so one that has been made can seem unstable, most of all where that element is among its competing phases. In our tests, the formation energies of CoSb, Co₂P, Zr₂Co, HfCo₂, FeGe, FeSi and Cr₃Si lay about 0.1 to 0.2 eV per atom above measured ones, but those of Pt's alloys with Cr or Fe (CrPt₃, FePt, FePt₃ and Fe₃Pt) lay about as far below.", "r²SCAN can give a metal moments that are too large, or that the real one lacks, and can choose the wrong order."], "values": {"formation_energy_eV_per_atom": -0.135, "energy_above_hull_meV_per_atom": 55, "cohesive_energy_eV_per_atom": 5.71, "band_gap_eV": 0.0, "states_at_fermi_level_per_eV_per_atom": 1.03, "unenhanced_sommerfeld_coefficient_mJ_per_K2_per_mol_of_atoms": 2.42, "density_g_per_cm3": 12.55, "volume_Å3_per_atom": 13.09, "magnetic_order": "antiferromagnetic", "kind_of_order_is_decided_in_this_method": true, "net_moment_μB_per_formula_unit": 0.0, "formation_energy_with_spin_orbit_eV_per_atom": -0.139, "band_gap_with_spin_orbit_eV": 0.0, "states_at_fermi_level_with_spin_orbit_per_eV_per_atom": 0.99, "dimensions_of_bonding": 3, "is_polar": true, "nearest_neighbours_Å": {"Fe–Fe": 2.36, "Fe–Ni": 2.42, "Ta–Fe": 2.77, "Fe–Pt": 2.81, "Ta–Ni": 2.81}, "neighbours": {"Ta1": "12 Fe (3 at 2.77, 3 at 2.80 and 6 at 2.84 Å), 3 Pt at 2.92 Å and 1 Ta at 3.01 Å", "Ta2": "3 Ni at 2.81 Å, 9 Fe (3 at 2.81 and 6 at 2.82 Å) and 4 Ta (3 at 2.96 and 1 at 3.01 Å)", "Ta3": "9 Fe (6 at 2.79 and 3 at 2.86 Å), 3 Ni at 2.82 Å, 1 Pt at 2.91 Å and 3 Ta at 2.96 Å", "Fe1": "6 Fe (3 at 2.41 and 3 at 2.43 Å), 3 Ta at 2.80 Å and 3 Pt at 2.81 Å [icosahedron]", "Fe2": "5 Fe (2 at 2.36, 1 at 2.41 and 2 at 2.43 Å), 1 Ni at 2.42 Å, 1 Pt at 2.81 Å and 5 Ta (2 at 2.82, 2 at 2.84 and 1 at 2.86 Å) [icosahedron]", "Fe3": "5 Fe (2 at 2.36 and 3 at 2.43 Å), 1 Ni at 2.43 Å, 4 Ta (1 at 2.77, 2 at 2.79 and 1 at 2.81 Å) and 2 Pt at 2.82 Å [icosahedron]", "Ni": "6 Fe (3 at 2.42 and 3 at 2.43 Å) and 6 Ta (3 at 2.81 and 3 at 2.82 Å) [icosahedron]", "Pt": "12 Fe (6 at 2.81 and 6 at 2.82 Å) and 4 Ta (1 at 2.91 and 3 at 2.92 Å)"}, "lowest_mixture_of_other_formulas": [{"formula": "TaFe2", "space_group": "P6_3/mmc", "share_of_atoms": 0.5, "formation_energy_eV_per_atom": -0.083, "structure_is_from": "the Materials Project"}, {"formula": "Fe15Ni", "space_group": "Pm-3m", "share_of_atoms": 0.267, "formation_energy_eV_per_atom": -0.029, "structure_is_by_analogy": true}, {"formula": "TaNi2Pt", "space_group": "Pmn2_1", "share_of_atoms": 0.133, "formation_energy_eV_per_atom": -0.537, "structure_is_from": "our own calculations"}, {"formula": "TaPt", "space_group": "P4/mmm", "share_of_atoms": 0.1, "formation_energy_eV_per_atom": -0.69, "structure_is_by_analogy": true}], "energy_above_that_mixture_meV_per_atom": 55}, "structure": {"cell": {"a": 4.796, "c": 7.886}, "sites": [["Ta", "1a", 0, 0, 0], ["Ta", "1a", 0, 0, 0.3818], ["Ta", "1b", "1/3", "2/3", 0.5134], ["Fe", "1c", "2/3", "1/3", 0.9451], ["Fe", "3d", 0.4975, 0.5025, 0.1939], ["Fe", "3d", 0.8358, 0.1642, 0.6939], ["Ni", "1c", "2/3", "1/3", 0.4431], ["Pt", "1b", "1/3", "2/3", 0.8826]], "relaxed_in": "r²SCAN", "before_relaxation": {"source": "a calculated one, made by putting other elements into a structure from the Materials Project or the Crystallography Open Database and relaxing it with the learned potential PET-OMat", "space_group": "P3m1", "cell": {"a": 4.736, "c": 7.882}, "sites": [["Ta", "1a", 0, 0, 0], ["Ta", "1a", 0, 0, 0.3768], ["Ta", "1b", "1/3", "2/3", 0.5249], ["Fe", "1c", "2/3", "1/3", 0.9474], ["Fe", "3d", 0.4965, 0.5035, 0.1966], ["Fe", "3d", 0.8355, 0.1645, 0.6969], ["Ni", "1c", "2/3", "1/3", 0.4445], ["Pt", "1b", "1/3", "2/3", 0.8889]]}}, "notes_on_the_results": {"notes": ["The formation energy is relative to bcc Ta, ferromagnetic bcc Fe, ferromagnetic fcc Ni and fcc Pt."]}, "run_times": {"relaxation_and_ground_state": ["The learned potential PET-OMat, first guess at the structure, which DFT may not use (12 atoms): 7 s on 4 vCPUs (Intel Xeon).", "r²SCAN single point, 2 runs (12 atoms, spin-polarised): 47 s (75 k-points) and 71 s (240 k-points, light settings) on 4 vCPUs (AMD EPYC).", "r²SCAN relaxation, 3 runs (spin-polarised): from 26 s (12 atoms, 288 k-points, 6 steps) to 1.7 min (24 atoms, 135 k-points, 7 steps) on 16 vCPUs (AMD EPYC), summing to 2.7 min.", "r²SCAN single point, 10 runs (12 atoms, light settings): from 14 s (243 k-points) to 93 s (240 k-points, spin-polarised) on 4 vCPUs (AMD EPYC), summing to 6.0 min.", "r²SCAN single point, 26 runs (spin-polarised): from 17 s to 2.2 min (both of those: 12 atoms, 243 k-points, light settings) on 16 vCPUs (AMD EPYC), summing to 16 min.", "r²SCAN single point with band energies (24 atoms, 432 k-points, bands at 116 k-points, spin-polarised): 2.0 min on 16 vCPUs (AMD EPYC).", "r²SCAN single point with density of states (24 atoms, 72 k-points, 576-point k-mesh for the density of states, spin-polarised): 27 s on 16 vCPUs (AMD EPYC).", "r²SCAN+SOC single point with density of states (24 atoms, 72 k-points, 576-point k-mesh for the density of states): 2.9 min on 16 vCPUs (AMD EPYC).", "Together these used 7.0 vCPU-hours."]}}